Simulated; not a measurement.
{"formula": "BaLa2PtO5", "space_group": "P4/mbm", "property": "relaxed structure and formation energy", "method": {"name": "r²SCAN", "program": "dft", "known_error": "On oxides and halides in our tests, it missed measured formation enthalpies by 0.07 eV per atom and volumes by 1% on average. Its competing phases and elements may have used any of our builds. Put on one zero, their energies agreed within 0.13 meV per atom in nine of ten, but about one magnetic run in fifty ended in another state."}, "notes": ["A learned potential took the relaxation's first steps, and DFT finished it. No distortion of lower symmetry was looked for, except any that an order of spins or orbitals brings, so the crystal may be unstable against one.", "The values with spin–orbit coupling rest on a further run, with no atom moved. All the others leave it out.", "The hull is built from a list of measured and predicted phases of these elements, in the same method. Most of those were relaxed by a learned potential and then loosely by DFT, which in a few left the potential's cell as it was.", "In our tests the cohesive energies of 22 transition metals missed by 0.4 eV per atom on average, and a compound carries its elements' errors in proportion.", "A label such as O1 counts that element's sites, in the structure's order.", "The formation energy is relative to bcc Ba, double hcp La, fcc Pt and O₂ molecules.", "Our list of phases has no other structure of this formula, so none was compared.", "In our tests on compounds of Rh, Ir, Pd, Pt or Au with oxygen or a halogen, the gap in r²SCAN was typically 30 to 50% narrower than HSE06's, which may itself be too wide.", "With spin–orbit coupling a gap in r²SCAN is usually too narrow, so it needn't be nearer the real one than the gap without."], "structure": {"cell": {"a": 6.908, "c": 5.945}, "sites": [["Ba", "2a", 0, 0, 0], ["La", "4h", 0.1753, 0.6753, 0.5], ["Pt", "2d", 0, 0.5, 0], ["O", "2b", 0, 0, 0.5], ["O", "8k", 0.3586, 0.8586, 0.2464]], "relaxed_in": "r²SCAN", "before_relaxation": {"source": "a measured one from the Crystallography Open Database", "space_group": "P4/mbm", "cell": {"a": 6.906, "c": 5.938}, "sites": [["Ba", "2a", 0, 0, 0], ["La", "4h", 0.1745, 0.6745, 0.5], ["Pt", "2d", 0, 0.5, 0], ["O", "2b", 0, 0, 0.5], ["O", "8k", 0.3611, 0.8611, 0.2472]]}}, "values": {"formation_energy_eV_per_atom": -2.903, "energy_above_hull_meV_per_atom": 0, "cohesive_energy_eV_per_atom": 6.21, "band_gap_eV": 2.71, "gap_is_direct": false, "least_direct_gap_eV": 3.04, "density_g_per_cm3": 8.08, "volume_Å3_per_atom": 15.76, "magnetic_order": "none", "formation_energy_with_spin_orbit_eV_per_atom": -2.901, "band_gap_with_spin_orbit_eV": 2.57, "least_direct_gap_with_spin_orbit_eV": 2.78, "dimensions_of_bonding": 3, "is_polar": false, "nearest_neighbours_Å": {"Pt–O": 2.01, "La–O": 2.34, "Ba–O": 2.97}, "neighbours": {"Ba": "10 O (2 at 2.97 and 8 at 3.04 Å)", "La": "8 O (2 at 2.34, 2 at 2.55 and 4 at 2.67 Å)", "Pt": "4 O at 2.01 Å [PtO₄ square, angles 87 to 93°]", "O1": "4 La at 2.55 Å and 2 Ba at 2.97 Å", "O2": "1 Pt at 2.01 Å, 3 La (1 at 2.34 and 2 at 2.67 Å) and 2 Ba at 3.04 Å"}, "shortest_distances_of_other_pairs_Å": {"La–La": 3.43, "La–Pt": 3.43, "Ba–Pt": 3.45, "Ba–La": 3.92}, "lowest_mixture_of_other_formulas": [{"formula": "La4PtO7", "space_group": "P-1", "share_of_atoms": 0.667, "formation_energy_eV_per_atom": -3.201, "structure_is_by_analogy": true}, {"formula": "Ba2PtO3", "space_group": "Immm", "share_of_atoms": 0.333, "formation_energy_eV_per_atom": -2.184, "structure_is_by_analogy": true}], "energy_above_that_mixture_meV_per_atom": -41}, "measured": ["Measured at an unlisted temperature: a = 6.906 Å and c = 5.938 Å (Müller-Buschbaum and Schlüter, Journal of the Less Common Metals, 1990; COD 2002504). The relaxed volume is 0.2% larger. In the measured cell, the relaxed fractional coordinates put every atom within 0.03 Å of its measured place.", "Measured: volume 15.73 Å³/atom (diffraction)."], "notes_on_the_results": {"notes": ["Through its 10 O, Ba shares faces with 8 La, edges with 4 Ba and 4 Pt, and corners with 2 Ba and 8 La. Through its 8 O, La shares faces with 4 Ba and 5 La, edges with 2 Pt, and corners with 4 Ba, 2 La and 2 Pt. Through its 4 O, Pt shares edges with 4 Ba and 4 La, and corners with 4 La.", "The relaxed crystal is itself among the listed phases, one from the Materials Project, and the Materials Project or the COD lists a sample in its space group.", "No moments survive from a start with parallel spins.", "The band gap is indirect, from Z to M. The least direct gap lies at M."]}, "run_times": {"relaxation_and_ground_state": ["r²SCAN single point, 3 runs (18 atoms): from 8 s (24 k-points) to 16 s (128 k-points) on 4 vCPUs (AMD EPYC), summing to 38 s.", "r²SCAN relaxation (18 atoms, 36 k-points, 5 steps): 15 s on 4 vCPUs (AMD EPYC).", "r²SCAN single point with band energies (18 atoms, 36 k-points, bands at 43 k-points): 6 s on 16 vCPUs (AMD EPYC).", "r²SCAN single point with band energies, 2 runs (18 atoms, 36 k-points): 10 s (bands at 7 k-points) and 12 s (bands at 13 k-points) on 4 vCPUs (AMD EPYC).", "r²SCAN+SOC single point with band energies, 2 runs (18 atoms, 24 k-points): 14 s (bands at 10 k-points) and 16 s (with a search for the band edges over many further k-points) on 16 vCPUs (AMD EPYC).", "Together these used 15 vCPU-minutes."]}}